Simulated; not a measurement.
{"material": "amorphous Ge₇Se₆₂Te₃₁", "family": "infrared chalcogenide glasses", "design": {"base": "Se", "second": "Te", "second_percent": 31, "third": "Ge", "third_percent": 7, "fourth": null, "fourth_percent": 0}, "nominal_atomic_percent": {"Ge": 7.0, "Se": 62.0, "Te": 31.0}, "method": "One cell of this glass. A learned potential (a NEP) made a melt of about 100 atoms at 1400 K. The DFT code then cooled it on r²SCAN+rVV10's own forces, from 1200 to 300 K at 14 K/ps under 0.3 GPa, at Γ, with large-core PAW datasets, a cutoff of 300 eV, a smearing of 0.15 eV, steps of 10 fs and a loose convergence of the electrons. It then relaxed the atoms and the volume at 0 K, with its usual datasets. One cell's values scatter about the glass's. The load was chosen to bring six trial glasses near their measured densities when a learned potential cooled them. So fast a quench leaves more disorder than a real glass has, and the composition may really crystallise or unmix. The DFT code calculated the cells in r²SCAN+rVV10 at Γ, without spin. A cell counts as relaxed if no force is over 0.15 eV/Å. A learned potential proposes how the ions follow a strain or a field, and directions in which it slides are pinned. That can leave one cell's modulus a fifth too high. The moduli are Voigt's averages, an upper bound. Neighbours are counted within 0.4 Å of the sum of their covalent radii but not across four-membered rings, and their means are over the atoms. The mean bond length averages each kind of bond's median. The formation energy is from the elements' crystals, in the same build and at the same cutoff but on their own k-meshes, with no correction. The electrons' responses are plain r²SCAN's. ε∞ and the Born charges are by perturbation theory, on a shifted 2×2×2 mesh. The spectrum is the DFT code's, of independent electrons on a 2×2×2 mesh, with the empty bands raised by HSE06's shift. Tauc's line is fitted where α is 100,000 to 400,000 per cm. The index is at 1550 nm, from that spectrum alone. The index leaves out the defects' absorption, below the Tauc gap or under 0.25 eV in r²SCAN. From that cut up to the foot of the range of Tauc's fit, or to 0.2 eV above the cut if that is higher, ε₂ is capped by a curve of Tauc's form, (1 − cut/E)², which is scaled to meet the spectrum there, so that ε₂ falls to zero with no step. That shape is a choice. The cut, and the share of ε₂ that the cap keeps, are the whole glass's. A nearly gapless cell's index can be a fifth from the others'. In plain r²SCAN this cell's gap is 0.79 eV at Γ, but 0.68 eV on the spectrum's mesh, so a gap at Γ overstates its band gap.", "check_against_measurements": "None of these values has been checked against measurements.", "atoms_in_the_cell": {"Ge": 7, "Se": 62, "Te": 31}, "density_g_per_cm3": 4.817, "youngs_modulus_gpa": null, "mean_coordination": 2.22, "mean_bond_length_angstrom": 2.503, "formation_energy_ev_per_atom": 0.02, "static_dielectric_constant": 15.026, "refractive_index": 3.184, "tauc_gap_ev": 1.111, "bulk_modulus_gpa": null, "shear_modulus_gpa": null, "electronic_dielectric_constant": 10.1, "hse06_gap_between_levels_at_gamma_ev": 1.129, "failures": [], "structure_relaxed_by_dft": {"cubic_cell_side_angstrom": 14.777, "positions_angstrom": {"Ge": [[7.936, 1.324, 9.661], [5.452, 12.006, 14.015], [6.586, 8.496, 14.029], [10.679, 2.16, 10.956], [5.537, 2.186, 4.642], [13.496, 0.698, 9.262], [4.356, 4.75, 1.502]], "Se": [[9.951, 2.184, 8.687], [6.593, 4.351, 0.725], [1.765, 4.419, 8.499], [5.509, 12.42, 1.553], [7.374, 7.713, 5.979], [1.912, 13.392, 10.297], [0.615, 14.766, 3.08], [11.251, 13.295, 0.973], [13.387, 12.004, 10.529], [3.166, 11.334, 13.597], [6.331, 2.97, 9.111], [3.443, 11.115, 11.267], [3.504, 9.132, 5.59], [13.37, 9.579, 2.362], [12.462, 0.639, 11.441], [11.56, 4.437, 5.945], [6.643, 4.281, 4.207], [8.645, 1.36, 11.922], [14.401, 13.641, 13.948], [1.908, 11.868, 8.379], [9.959, 11.36, 1.762], [1.943, 7.962, 4.281], [10.416, 1.114, 3.468], [4.358, 10.805, 4.22], [9.24, 9.044, 10.931], [6.046, 8.231, 1.553], [12.239, 14.074, 7.811], [1.695, 2.273, 5.51], [7.067, 0.542, 5.415], [0.439, 4.773, 2.992], [7.429, 10.72, 13.703], [3.657, 12.894, 5.245], [0.201, 8.807, 0.715], [4.601, 5.446, 3.79], [10.642, 7.971, 7.124], [9.831, 14.058, 14.099], [13.245, 2.875, 8.277], [5.91, 13.809, 12.543], [0.864, 4.448, 5.293], [9.854, 10.756, 9.371], [11.086, 11.077, 3.774], [11.324, 4.328, 11.702], [1.742, 11.266, 1.96], [0.918, 7.004, 11.424], [13.786, 6.974, 14.619], [1.092, 0.556, 9.14], [8.208, 6.969, 13.308], [5.126, 2.291, 12.87], [4.034, 12.508, 7.513], [3.618, 7.979, 8.869], [3.882, 2.386, 6.355], [7.057, 14.01, 8.901], [0.133, 3.846, 13.614], [8.14, 0.453, 0.547], [3.079, 2.711, 1.54], [0.842, 2.198, 12.058], [2.688, 5.754, 0.183], [10.366, 5.03, 3.996], [14.289, 1.307, 1.452], [7.019, 9.88, 6.97], [4.661, 8.128, 12.705], [7.151, 6.359, 9.663]], "Te": [[0.003, 7.766, 7.762], [10.099, 6.848, 0.882], [4.225, 2.393, 10.566], [12.368, 3.614, 13.954], [3.568, 5.401, 9.949], [7.459, 12.477, 10.896], [1.632, 9.249, 10.08], [13.558, 14.712, 5.683], [14.272, 4.635, 9.816], [9.4, 2.405, 1.507], [5.026, 1.254, 2.219], [14.439, 8.777, 5.094], [5.847, 6.343, 7.456], [13.212, 3.207, 2.739], [9.14, 2.055, 5.449], [12.47, 9.089, 8.562], [9.875, 12.486, 5.584], [10.874, 12.64, 10.8], [6.499, 4.702, 13.0], [7.381, 11.485, 5.048], [14.275, 12.228, 2.651], [13.353, 7.684, 12.203], [14.191, 11.335, 12.853], [3.227, 13.601, 2.06], [1.789, 0.113, 13.246], [14.48, 12.044, 5.509], [3.09, 8.273, 14.722], [8.455, 8.466, 2.445], [6.784, 8.808, 10.313], [11.721, 7.085, 3.148], [10.227, 5.579, 7.838]]}}, "notes_on_the_results": {"why_null": "Values of youngs_modulus_gpa, bulk_modulus_gpa and shear_modulus_gpa that aren't known to be sound are left out."}, "run_times": ["melt and quench on a learned NEP in LAMMPS, and an anneal on PET-MAD-S 1.6, of which only 4 hot melts are used here, 6 runs (100 atoms): 1,064 to 1,256 s each on 4 vCPUs (AMD EPYC).", "r²SCAN+rVV10 dynamics in the DFT code, for one of a quench's four stages, 16 runs (100 atoms): 177 to 236 s each on one H100.", "r²SCAN+rVV10 relaxation, 4 runs (100 atoms): 186 to 434 s each on 8 vCPUs (Intel Xeon).", "r²SCAN optical spectrum and HSE06 levels in the DFT code, 4 runs (100 atoms): 143 to 198 s each on 16 vCPUs (AMD EPYC, Intel Xeon).", "r²SCAN+rVV10 elastic constants in the DFT code, with the ions' moves proposed by the learned potential PET-MAD-S 1.6, 4 runs (100 atoms): 246 to 490 s each on 16 vCPUs (AMD EPYC, Intel Xeon).", "r²SCAN response to a field in the DFT code, 4 runs (100 atoms): 22 to 32 s each on one H100.", "r²SCAN+rVV10 force constants in the DFT code, along moves proposed by the learned potential PET-MAD-S 1.6, 4 runs (100 atoms): 143 to 357 s each on 16 vCPUs (AMD EPYC, Intel Xeon)."]}